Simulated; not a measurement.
{"formula": "Na4MnCr3Se8", "space_group": "R-3m", "property": "magnetocrystalline anisotropy and orbital moments", "method": {"name": "r²SCAN with spin–orbit coupling, in the projected form, by second variation, summed by tetrahedra, without the spins' canting", "program": "dft", "known_error": "On 20 ferromagnetic metals in our tests, given their measured structures and orders, it had the measured easy direction for 16 and the anisotropy constant within a factor of two for 10, but another order can reverse its sign. r²SCAN has no unique form for spins that can tilt. On 60 random magnets with small cells, in the DFT code but with smearing, older PAW data and coarser k-meshes, the spin–orbit part in its multicollinear form, which we trust less, differed from the projected form's by a median of 21%, and had the other sign for 6."}, "notes": ["The anisotropy field is 2K/M, the magnetic hardness is √(K/μ₀M²), and the bound on the energy product is for a coercivity as large as that field.", "The anisotropy is for 0 K, and includes the dipolar energy. We haven't tested the orbital moments against measurements.", "An element's sites are numbered as they come in the structure.", "The remaining notes are on the crystal's structure and ground state.", "Without a U, r²SCAN can turn an insulating sulfide or selenide with moments into a metal, as r²SCAN did GaV₄S₈ in our tests, though most such metals had no gap in HSE06 either.", "r²SCAN can give a metal moments that are too large, or that the real one lacks, and can choose the wrong order."], "caution": "The crystal's structure or ground state is in some doubt; see the notes after the results.", "values": {"anisotropy_constant_MJ_per_m3": 0.11, "anisotropy_energy_meV_per_magnetic_atom": 0.057, "easy_axis": "c", "direction_is_clear_of_the_k_point_error": true, "anisotropy_field_T": 0.61, "magnetic_hardness_parameter": 0.82, "bound_on_the_energy_product_kJ_per_m3": 41, "spin_magnetisation_T": 0.45, "orbital_moments_μB": {"spins along c": {"Mn": 0.019, "Cr": 0.002, "Se1": 0.005, "Se2": 0.008}, "spins along a": {"Mn": 0.016, "Cr": -0.001, "Se1": 0.005, "Se2": 0.006}}}, "structure": {"cell": {"a": 7.538, "c": 20.379}, "sites": [["Na", "3a", 0, 0, 0], ["Na", "9e", 0.5, 0, 0], ["Mn", "3b", 0, 0, 0.5], ["Cr", "9d", 0.5, 0, 0.5], ["Se", "6c", 0, 0, 0.2341], ["Se", "18h", 0.164, 0.836, 0.0987]], "relaxed_in": "r²SCAN", "starting_structure": "a calculated one from the Alexandria database"}, "ground_state": {"method": "r²SCAN", "program": "dft", "energy_above_hull_meV_per_atom": 1, "magnetic_order": "ferromagnetic", "kind_of_order_is_decided_in_this_method": false}, "notes_on_the_results": {"notes": ["Spin–orbit coupling is added to the collinear state by second variation. In r²SCAN the spin moments within atomic spheres are Mn 4.01, Cr 2.95, Se1 −0.09, Se2 −0.09 μB. The magnetic atoms are taken to be those of Mn and Cr.", "The easy axis is c. Spins at right angles to it, along a, cost 0.057 meV per magnetic atom more, so K = 0.110 MJ/m³, to within about 0.004 from the k-points and how they are summed.", "In meV per magnetic atom, the energy along a less that along c is made of +0.110 from spin–orbit coupling in second variation with smearing, −0.004 from removing the smearing and −0.049 from the dipolar fields between the atoms (without a sample's shape). Half the change in each element's spin–orbit energy is Na +0.000, Mn +0.002, Cr −0.011, Se +0.117. That splits what two elements cause together equally between them, and would add up to the first part if second order were exact.", "Orbital moments are means over a site's atoms, projected on orthogonalised (Löwdin) atomic orbitals, in second variation, and positive where parallel to the atom's spin.", "The dipolar part is summed over the spin density of the run without spin–orbit coupling. It leaves out each atom's field on itself, taking an atom to be all the points that lie nearest to it. With touching spheres as the atoms, it would be −0.047 meV per magnetic atom, in place of −0.049.", "In its projected form, r²SCAN sees the spin density only along the direction that is being tested, so a tilt of the spins away from that direction has no exchange field. Symmetry lets the spins cant when they lie along some of these directions. The projected form leaves out the energy of that canting, which can exceed the whole anisotropy, and reverse its sign.", "The finest k-mesh has 1,000 points. The directions' energies are summed on it by tetrahedra, which have no smearing but converge more slowly with the k-mesh. The density, the spin and orbital moments and the elements' shares have a Gaussian smearing of 0.1 eV. The PAW data and the cutoff, of 528 eV, are the defaults of the DFT code.", "The remaining notes are on the crystal's structure and ground state.", "The magnetic order is undecided, since the lowest states are too close to rank with confidence.", "The Mn ions lie on a symmetry axis and, by a rough count from the net moment, may have their d level partly filled, and no run started from a Jahn–Teller distortion that alternates from ion to ion. So r²SCAN could have missed a gap that needs such a distortion, or an order of the orbitals or charges."]}, "run_times": {"this_property": ["r²SCAN single point (16 atoms, 5×5×5 k-mesh, spin-polarised): 73 s on 4 vCPUs (Intel Xeon).", "NumPy and SciPy, dipolar sum over the spin density: 24 s on 4 vCPUs (Intel Xeon).", "r²SCAN single point with force-theorem magnetic anisotropy, continued from the converged state (16 atoms, 5×5×5 k-mesh, 10×10×10 k-mesh for the non-self-consistent bands, spin-polarised): 10 min on 4 vCPUs (Intel Xeon).", "Together these used 47 vCPU-minutes."]}}